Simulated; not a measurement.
{"series": "The Si–Ta system: Hall coefficients", "what_changes": "the structure, and the share of Ta where the formulas differ", "about": "These values are gathered from the members' own records, and the series may have further members that aren't given here. A pair of members is compared in the methods that have both. The methods disagree on it if two put it in opposite orders, each by more than any stated margin, and it's otherwise too close to tell if one is within that margin. Signs are counted likewise. A percentage is null where the mean size is within the margin. Agreement between methods doesn't show that they're right.", "quantities": [{"quantity": "the mean weak-field Hall coefficient at 295 K, for equal mean free paths, in 1e-10 m³/C", "methods_and_checks": ["Plane-wave PAW DFT, on perfect crystals at zero pressure, some of which may really be disordered, or stable only at another pressure or temperature. The main method is r²SCAN. Every method takes the main one's 0 K lattice. The transport is semiclassical, and the scattering isn't calculated: all states are assumed to have equal paths. The mean is a third of the Hall tensor's trace, and is negative for electrons. Our Hall coefficients missed their lab check, which was fixed beforehand for equal paths. In 15 nonmagnetic compounds at room temperature, two of them silicides and none an aluminide, the main method's differed from the measured ones by a median 59%, with one sign wrong, and 5 of 14 elements' signs were wrong too. For equal times the compounds' differed by 57%, with no sign wrong. With the phonons' own scattering they differed by 39%, with no sign wrong, in the 14 that gave a value. Most of the measurements are of films or were read off figures, and three doubtful ones were left out. Other studies of three of our worst misses, which we looked for only afterwards, differ from those used by up to tenfold and lie nearer to ours, so these figures may overstate our errors up to twofold."], "members": [{"member": "TaSi2 (P6_222)", "note": "The mean Hall coefficient's sign depends on the scattering: r²SCAN's for equal paths is the opposite of that for the phonons' own scattering in r²SCAN, and so may be wrong.", "r²SCAN": 2.5, "PBEsol": 2.4, "LAK": 2.47, "HSE06": 2.47, "r²SCAN with spin–orbit coupling": 1.82}, {"member": "Ta5Si3 (I4/mcm)", "note": "In HSE06 the program warned of a possible lower state, with a gap or unpaired spins, though true metals can get that warning too. None was searched for.", "r²SCAN": -4.65, "PBEsol": -4.6, "LAK": -4.58, "HSE06": -4.56, "r²SCAN with spin–orbit coupling": -4.78}, {"member": "Ta2Si (I4/mcm)", "note": "In HSE06 the program warned of a possible lower state, with a gap or unpaired spins, though true metals can get that warning too. None was searched for. In r²SCAN its bands' parts of the mean Hall coefficient for equal paths nearly cancel, so unequal scattering could change even its sign.", "r²SCAN": -2.64, "PBEsol": -3.62, "LAK": -0.907, "HSE06": -1.11, "r²SCAN with spin–orbit coupling": -7.35}], "agreement": {"margin": 0.05, "all methods": {"on_each_member's_sign": {"agree": 3, "disagree": 0}, "on_each_pair's_order": {"agree": 2, "disagree": 1}}, "PBEsol against r²SCAN": {"on_each_member's_sign": {"agree": 3, "disagree": 0}, "on_each_pair's_order": {"agree": 3, "disagree": 0}, "mean_difference": -0.343, "mean_absolute_difference_as_percent_of_the_mean_size": 11.5, "mean_absolute_difference_in_changes_between_members_as_percent_of_their_mean_size": 14.4}, "LAK against r²SCAN": {"on_each_member's_sign": {"agree": 3, "disagree": 0}, "on_each_pair's_order": {"agree": 3, "disagree": 0}, "mean_difference": 0.591, "mean_absolute_difference_as_percent_of_the_mean_size": 18.7, "mean_absolute_difference_in_changes_between_members_as_percent_of_their_mean_size": 24.7}, "HSE06 against r²SCAN": {"on_each_member's_sign": {"agree": 3, "disagree": 0}, "on_each_pair's_order": {"agree": 3, "disagree": 0}, "mean_difference": 0.53, "mean_absolute_difference_as_percent_of_the_mean_size": 16.9, "mean_absolute_difference_in_changes_between_members_as_percent_of_their_mean_size": 21.8}, "r²SCAN with spin–orbit coupling against r²SCAN": {"on_each_member's_sign": {"agree": 3, "disagree": 0}, "on_each_pair's_order": {"agree": 2, "disagree": 1}, "mean_difference": -1.84, "mean_absolute_difference_as_percent_of_the_mean_size": 56.4, "mean_absolute_difference_in_changes_between_members_as_percent_of_their_mean_size": 64.1}}}, {"quantity": "the mean weak-field Hall coefficient at 295 K, for equal relaxation times, in 1e-10 m³/C", "methods_and_checks": ["Plane-wave PAW DFT, on perfect crystals at zero pressure, some of which may really be disordered, or stable only at another pressure or temperature. The main method is r²SCAN. Every method takes the main one's 0 K lattice. The transport is semiclassical, and the scattering isn't calculated: all states are assumed to have equal times. The mean is a third of the Hall tensor's trace, and is negative for electrons. Our Hall coefficients missed their lab check, which was fixed beforehand for equal paths. In 15 nonmagnetic compounds at room temperature, two of them silicides and none an aluminide, the main method's differed from the measured ones by a median 59%, with one sign wrong, and 5 of 14 elements' signs were wrong too. For equal times the compounds' differed by 57%, with no sign wrong. With the phonons' own scattering they differed by 39%, with no sign wrong, in the 14 that gave a value. Most of the measurements are of films or were read off figures, and three doubtful ones were left out. Other studies of three of our worst misses, which we looked for only afterwards, differ from those used by up to tenfold and lie nearer to ours, so these figures may overstate our errors up to twofold."], "members": [{"member": "TaSi2 (P6_222)", "note": "The mean Hall coefficient's sign depends on the scattering: r²SCAN's for equal paths is the opposite of that for the phonons' own scattering in r²SCAN, and so may be wrong.", "r²SCAN": 0.069, "PBEsol": 0.04, "LAK": 0.139, "HSE06": 0.037, "r²SCAN with spin–orbit coupling": -0.325}, {"member": "Ta5Si3 (I4/mcm)", "note": "In HSE06 the program warned of a possible lower state, with a gap or unpaired spins, though true metals can get that warning too. None was searched for.", "r²SCAN": -5.52, "PBEsol": -5.81, "LAK": -5.22, "HSE06": -5.26, "r²SCAN with spin–orbit coupling": -5.99}, {"member": "Ta2Si (I4/mcm)", "note": "In HSE06 the program warned of a possible lower state, with a gap or unpaired spins, though true metals can get that warning too. None was searched for. In r²SCAN its bands' parts of the mean Hall coefficient for equal paths nearly cancel, so unequal scattering could change even its sign.", "r²SCAN": -5.31, "PBEsol": -5.97, "LAK": -3.94, "HSE06": -4.38, "r²SCAN with spin–orbit coupling": -10.0}], "agreement": {"margin": 0.05, "all methods": {"on_each_member's_sign": {"agree": 2, "disagree": 1}, "on_each_pair's_order": {"agree": 2, "disagree": 1}}, "PBEsol against r²SCAN": {"on_each_member's_sign": {"agree": 2, "disagree": 0, "too_close_to_tell": 1}, "on_each_pair's_order": {"agree": 2, "disagree": 1}, "mean_difference": -0.326, "mean_absolute_difference_as_percent_of_the_mean_size": 9.0, "mean_absolute_difference_in_changes_between_members_as_percent_of_their_mean_size": 11.3}, "LAK against r²SCAN": {"on_each_member's_sign": {"agree": 3, "disagree": 0}, "on_each_pair's_order": {"agree": 3, "disagree": 0}, "mean_difference": 0.58, "mean_absolute_difference_as_percent_of_the_mean_size": 16.0, "mean_absolute_difference_in_changes_between_members_as_percent_of_their_mean_size": 23.3}, "HSE06 against r²SCAN": {"on_each_member's_sign": {"agree": 2, "disagree": 0, "too_close_to_tell": 1}, "on_each_pair's_order": {"agree": 3, "disagree": 0}, "mean_difference": 0.386, "mean_absolute_difference_as_percent_of_the_mean_size": 11.2, "mean_absolute_difference_in_changes_between_members_as_percent_of_their_mean_size": 17.2}, "r²SCAN with spin–orbit coupling against r²SCAN": {"on_each_member's_sign": {"agree": 2, "disagree": 1}, "on_each_pair's_order": {"agree": 2, "disagree": 1}, "mean_difference": -1.85, "mean_absolute_difference_as_percent_of_the_mean_size": 51.0, "mean_absolute_difference_in_changes_between_members_as_percent_of_their_mean_size": 76.9}}}, {"quantity": "the mean weak-field Hall coefficient at 295 K, for the phonons' own scattering, in 1e-10 m³/C", "methods_and_checks": ["Plane-wave PAW DFT, on perfect crystals at zero pressure, some of which may really be disordered, or stable only at another pressure or temperature. The main method is r²SCAN. The linearised Boltzmann equation was solved at 295 K, at each functional's own 0 K lattice and without spin–orbit coupling, with harmonic phonons and their couplings from density-functional perturbation theory. It leaves out thermal expansion, anharmonicity, defects and all other scattering. The mean is a third of the Hall tensor's trace, and is negative for electrons. Our Hall coefficients missed their lab check, which was fixed beforehand for equal paths. In 15 nonmagnetic compounds at room temperature, two of them silicides and none an aluminide, the main method's differed from the measured ones by a median 59%, with one sign wrong, and 5 of 14 elements' signs were wrong too. For equal times the compounds' differed by 57%, with no sign wrong. With the phonons' own scattering they differed by 39%, with no sign wrong, in the 14 that gave a value. Most of the measurements are of films or were read off figures, and three doubtful ones were left out. Other studies of three of our worst misses, which we looked for only afterwards, differ from those used by up to tenfold and lie nearer to ours, so these figures may overstate our errors up to twofold."], "members": [{"member": "TaSi2 (P6_222)", "r²SCAN": -0.219}, {"member": "Ta2Si (I4/mcm)", "note": "In HSE06 the program warned of a possible lower state, with a gap or unpaired spins, though true metals can get that warning too. None was searched for.", "r²SCAN": -5.59}]}, {"quantity": "the transverse magnetoresistance at 295 K, in 10 T and for a path of 10 nm, in %", "methods_and_checks": ["Plane-wave PAW DFT, on perfect crystals at zero pressure, some of which may really be disordered, or stable only at another pressure or temperature. The main method is r²SCAN. Every method takes the main one's 0 K lattice. The transport is semiclassical, and the scattering isn't calculated: all states are assumed to have equal paths. It's a mean over three axes at right angles, and has no lab check."], "members": [{"member": "TaSi2 (P6_222)", "r²SCAN": 0.64, "PBEsol": 0.66, "LAK": 0.69, "HSE06": 0.69, "r²SCAN with spin–orbit coupling": 0.69}, {"member": "Ta5Si3 (I4/mcm)", "note": "In HSE06 the program warned of a possible lower state, with a gap or unpaired spins, though true metals can get that warning too. None was searched for.", "r²SCAN": 3.6, "PBEsol": 3.7, "LAK": 3.7, "HSE06": 3.5, "r²SCAN with spin–orbit coupling": 2.8}, {"member": "Ta2Si (I4/mcm)", "note": "In HSE06 the program warned of a possible lower state, with a gap or unpaired spins, though true metals can get that warning too. None was searched for.", "r²SCAN": 2.5, "PBEsol": 3.0, "LAK": 2.3, "HSE06": 2.2, "r²SCAN with spin–orbit coupling": 1.4}], "agreement": {"margin": 0.01, "all methods": {"on_each_member's_sign": {"agree": 3, "disagree": 0}, "on_each_pair's_order": {"agree": 3, "disagree": 0}}, "PBEsol against r²SCAN": {"on_each_member's_sign": {"agree": 3, "disagree": 0}, "on_each_pair's_order": {"agree": 3, "disagree": 0}, "mean_difference": 0.207, "mean_absolute_difference_as_percent_of_the_mean_size": 9.2, "mean_absolute_difference_in_changes_between_members_as_percent_of_their_mean_size": 16.2}, "LAK against r²SCAN": {"on_each_member's_sign": {"agree": 3, "disagree": 0}, "on_each_pair's_order": {"agree": 3, "disagree": 0}, "mean_difference": -0.0167, "mean_absolute_difference_as_percent_of_the_mean_size": 5.2, "mean_absolute_difference_in_changes_between_members_as_percent_of_their_mean_size": 10.1}, "HSE06 against r²SCAN": {"on_each_member's_sign": {"agree": 3, "disagree": 0}, "on_each_pair's_order": {"agree": 3, "disagree": 0}, "mean_difference": -0.117, "mean_absolute_difference_as_percent_of_the_mean_size": 6.7, "mean_absolute_difference_in_changes_between_members_as_percent_of_their_mean_size": 11.8}, "r²SCAN with spin–orbit coupling against r²SCAN": {"on_each_member's_sign": {"agree": 3, "disagree": 0}, "on_each_pair's_order": {"agree": 3, "disagree": 0}, "mean_difference": -0.617, "mean_absolute_difference_as_percent_of_the_mean_size": 28.9, "mean_absolute_difference_in_changes_between_members_as_percent_of_their_mean_size": 38.9}}}]}